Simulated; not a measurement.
{"formula": "BaSr2Ca9", "space_group": "P4/mmm", "property": "plasma frequency and Fermi velocity", "method": {"name": "r²SCAN", "program": "The DFT code and BoltzTraP2 26.3.1", "known_error": "In our tests on 28 metals, its plasma frequencies missed the measured ones by 13% in the median and were mostly too high, most of all in the magnets Fe and FeSn, at 1.7 and 2.6 times the measured."}, "notes": ["BoltzTraP2 interpolated the bands from 676 irreducible k-points. The sums over the Fermi surface are at 300 K, without spin–orbit coupling. The plasma frequency is Drude's, unscreened. All electrons are taken to have one mean free path λ, which isn't calculated. Correlations that make electrons heavier are left out.", "These are the figures of the magnetic order that is given, and can change much with that order."], "caution": "The crystal's structure or ground state is in some doubt; see the notes after the results.", "values": {"plasma_frequency_eV": 2.64, "rms_fermi_velocity_1e5_m_per_s": 3.57, "resistivity_times_mean_free_path_1e-16_ohm_m2": 27.2, "lowest_plasma_frequency_eV": 2.26, "highest_plasma_frequency_eV": 2.81, "resistivity_times_mean_free_path_along_best_axis_1e-16_ohm_m2": 24.6, "resistivity_times_mean_free_path_along_worst_axis_1e-16_ohm_m2": 34.7, "spin_polarisation_of_current_percent": 9}, "structure": {"cell": {"a": 5.723, "c": 17.263}, "sites": [["Ba", "1a", 0, 0, 0], ["Sr", "2g", 0, 0, 0.3355], ["Ca", "1c", 0.5, 0.5, 0], ["Ca", "2e", 0, 0.5, 0.5], ["Ca", "2h", 0.5, 0.5, 0.3358], ["Ca", "4i", 0, 0.5, 0.1711]], "relaxed_in": "r²SCAN", "starting_structure": "a calculated one from the Alexandria database"}, "ground_state": {"method": "r²SCAN", "program": "dft", "energy_above_hull_meV_per_atom": 28, "magnetic_order": "ferromagnetic", "kind_of_order_is_decided_in_this_method": false}, "notes_on_the_results": {"notes": ["The plasma frequency is 2.81 eV in the ab plane and 2.26 along c, with a root mean square of 2.64.", "The resistivity times λ is 24.6 × 10⁻¹⁶ Ω m² in the ab plane and 34.7 along c, with a harmonic mean of 27.2.", "The mean plasma frequency is 1.95 eV for the majority spin and 1.78 eV for the minority spin, which add in squares. In these sums the two spins have 0.43 and 0.56 states per eV and atom, with root-mean-square velocities of 4.01 and 3.19 × 10⁵ m/s. With one relaxation time, the current's spin polarisation is 9%, in favour of the majority spin.", "The remaining notes are on the crystal's structure and ground state.", "DFT often gives a metal weak moments that the real one lacks, so this one's may not be real."]}, "run_times": {"this_property": ["r²SCAN single point with band energies, 9 runs (12 atoms, 144 k-points, spin-polarised): from 27 s (bands at 24 k-points) to 2.0 min (bands at 676 k-points) on 16 vCPUs (AMD EPYC), summing to 10 min.", "BoltzTraP2, band interpolation and Boltzmann transport, 5 runs (12 atoms): from 4 s (26 bands, 24 irreducible k-points) to 10 s (27 bands, 676 irreducible k-points) on 4 vCPUs (AMD EPYC), summing to 31 s.", "Together these used 2.8 vCPU-hours."]}}